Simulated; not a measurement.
{"formula": "ScN", "space_group": "Fm-3m", "property": "Raman spectrum", "method": {"name": "harmonic modes at Γ, from force constants and Born charges by perturbation theory in r²SCAN", "program": "The DFT code, with our own scripts for the modes and their symmetries", "known_error": "In our tests on 40 insulators, half of 110 measured Raman lines were met within 1.4%, and nine in ten within 7%."}, "caution": "The crystal's structure or ground state is in some doubt; see the notes after the results.", "structure": {"cell": {"a": 4.498}, "sites": [["Sc", "4a", 0, 0, 0], ["N", "4b", 0.5, 0.5, 0.5]], "relaxed_in": "r²SCAN", "starting_structure": "a measured one from the Crystallography Open Database"}, "values": {"lines_allowed_by_symmetry": 0, "strongest_line_cm-1": null, "strongest_line_percent_of_area": null, "strongest_line_efficiency_1e-9_per_cm_per_sr": 0, "total_efficiency_1e-9_per_cm_per_sr": 0, "lines": [], "optical_modes_by_where_symmetry_allows_them": {"infrared": "T1u"}, "mean_electronic_permittivity": 10.24}, "measured": ["Measured on ScN (Fm-3m): electronic permittivity 8.3 (film, spectroscopic ellipsometry)."], "ground_state": {"method": "r²SCAN", "program": "dft", "energy_above_hull_meV_per_atom": 0, "magnetic_order": "none"}, "notes_on_the_results": {"notes": ["There is no first-order Raman line. Weaker scattering by pairs of phonons isn't calculated.", "A separate calculation of its harmonic spectrum, by frozen waves, found no imaginary mode at its own wavevectors.", "The remaining notes are on the crystal's structure and ground state.", "In r²SCAN, a gap as narrow as this crystal's is often half the real one, or less."]}, "run_times": {"this_property": ["r²SCAN DFPT Γ-point phonons, permittivity and Born charges with their ground state (2 atoms, 10×10×10 k-mesh, 10×10×10 k-mesh for the field's response in a reduced basis): 31 s on 4 vCPUs (Intel Xeon)."]}}